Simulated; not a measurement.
{"formula": "La6MoO12", "space_group": "R-3", "property": "Seebeck coefficient against doping and temperature", "of": {"carriers": "holes"}, "method": {"name": "Boltzmann equation at a constant relaxation time, on r²SCAN's bands with spin–orbit coupling", "program": "The DFT code and BoltzTraP2 26.3.1"}, "notes": ["BoltzTraP2 interpolated the bands from 48 k-points that symmetry leaves distinct, and misses further points near the edges by about 4 meV.", "Each mass is that of one parabolic band with as many holes and the same conductivity or Seebeck coefficient.", "The values without an axis are for grains of all orientations side by side.", "While one sign of carrier conducts, the coefficient depends on how the relaxation time changes with energy, and not on its length. The second set of values has scattering in proportion to the density of states, which in doped crystals missed measurements by more, nearly always falling short, and sometimes had the wrong sign.", "Doping only moves the Fermi level in the static crystal's bands, which is crude at 10²¹ per cm³. Phonon drag and polarons are left out, and whether the crystal can be so doped or so heated isn't calculated.", "The remaining notes are on the crystal's structure and ground state.", "The gap in r²SCAN is typically 20 to 30% too narrow, by our tests."], "caution": "Some of these results are doubtful; see the notes after them.", "values": {"net_doping_per_cm3": [1e+18, 1e+19, 1e+20, 1e+21], "seebeck_coefficient_microvolt_per_K": {"300 K": [793, 595, 396, 198], "600 K": [831, 632, 434, 233], "900 K": [852, 654, 455, 255]}, "seebeck_coefficient_with_scattering_by_density_of_states_microvolt_per_K": {"300 K": [782, 584, 386, 193], "600 K": [835, 637, 438, 239], "900 K": [857, 659, 460, 261]}, "seebeck_coefficient_by_axis_microvolt_per_K": {"a": {"300 K": [801, 602, 404, 205], "600 K": [832, 634, 435, 234], "900 K": [849, 651, 452, 252]}, "c": {"300 K": [757, 559, 360, 160], "600 K": [821, 623, 424, 228], "900 K": [867, 669, 471, 275]}}, "conductivity_over_relaxation_time_1e18_per_ohm_m_s": {"300 K": [0.0044, 0.044, 0.43, 4.1], "600 K": [0.0031, 0.031, 0.3, 2.9], "900 K": [0.0023, 0.023, 0.23, 2.2]}, "conductivity_over_relaxation_time_by_axis_1e18_per_ohm_m_s": {"a": {"300 K": [0.0054, 0.054, 0.53, 5.1], "600 K": [0.0039, 0.039, 0.39, 3.7], "900 K": [0.003, 0.03, 0.29, 2.8]}, "c": {"300 K": [0.0024, 0.024, 0.23, 2.0], "600 K": [0.0014, 0.014, 0.13, 1.2], "900 K": [0.001, 0.01, 0.1, 0.99]}}, "fermi_level_below_the_valence_band_top_eV": {"300 K": [-0.19, -0.13, -0.07, -0.01], "600 K": [-0.42, -0.3, -0.18, -0.06], "900 K": [-0.67, -0.49, -0.31, -0.13]}, "conductivity_mass_in_electron_masses": {"300 K": [6.4, 6.5, 6.5, 6.9], "600 K": [9.2, 9.2, 9.2, 9.7], "900 K": [12, 12, 12, 13]}, "seebeck_mass_in_electron_masses": {"300 K": [10, 10, 10, 9.4], "600 K": [6.8, 6.8, 6.8, 6.4], "900 K": [5.4, 5.4, 5.3, 5.1]}, "highest_power_factor_over_relaxation_time_1e10_W_per_m_K2_s": {"300 K": 16, "600 K": 16, "900 K": 14}, "doping_at_that_power_factor_per_cm3": {"300 K": 1e+21, "600 K": 1e+21, "900 K": 1e+21}, "seebeck_coefficient_at_that_power_factor_microvolt_per_K": {"300 K": 198, "600 K": 233, "900 K": 255}, "gap_of_these_bands_eV": 2.76}, "structure": {"cell": {"a": 10.294, "c": 9.939}, "sites": [["La", "18f", 0.0482, 0.2566, 0.6486], ["Mo", "3a", 0, 0, 0], ["O", "18f", 0.0375, 0.2277, 0.4046], ["O", "18f", 0.0403, 0.1754, 0.8939]], "relaxed_in": "r²SCAN", "starting_structure": "a calculated one from the Alexandria database"}, "ground_state": {"method": "r²SCAN", "program": "dft", "energy_above_hull_meV_per_atom": 8, "magnetic_order": "none"}, "notes_on_the_results": {"notes": ["The holes are so heavy that they may hop rather than move in bands, which the calculation assumes.", "The bands have a gap of 2.76 eV, against a gap of 2.78 eV without spin–orbit coupling. r²SCAN puts empty f bands too low and filled ones too high, so these results would be unreliable if the narrow f bands of La lay near a band edge, which this calculation doesn't tell.", "Within 0.3 eV of their top, the valence bands have maxima at a point near k = (0.48, −0.45, 0.13) (one valley), at the zone-boundary point k = (0.5, 0.5, 0) (3 valleys, 0.05 eV lower), at the zone-boundary point k = (0, 1, 0.5) (one valley, 0.16 eV lower), at the zone-boundary point k = (0, 1, 0.5) (one valley, 0.19 eV lower) and further off at other points. Here k is in the reciprocal axes of the conventional cell. Valleys with a barrier of under 15 meV between them count as one.", "The highest power factor is sought among the dopings of 10¹⁷ to 10²¹ per cm³ that give the coefficient the carriers' own sign, and leave the Fermi level within 0.5 eV of the gap. At 300, 600 and 900 K it is still rising at one of those limits."], "on_the_method": {"known_error": "In our only tests with gaps over 1 eV in r²SCAN, on three oxides and TiCoSb, whose gaps reach 2.2 eV, it fell short of all 14 measured coefficients, typically by a third."}}, "run_times": {"this_property": ["r²SCAN+SOC single point with band energies, 2 runs (19 atoms, 54 k-points): 26 s (bands at 30 k-points) and 39 s (bands at 58 k-points) on 16 vCPUs (AMD EPYC).", "BoltzTraP2, band interpolation and Boltzmann transport (19 atoms, 20 bands, 48 irreducible k-points): 5 s on 4 vCPUs (AMD EPYC).", "BoltzTraP2, band interpolation and search for valleys (19 atoms, 20 bands, 48 irreducible k-points): 2 s on 4 vCPUs (AMD EPYC).", "Together these used 18 vCPU-minutes."]}}